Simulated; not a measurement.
{"formula": "K4Au2BiSb", "space_group": "Amm2", "property": "Mössbauer parameters", "of": {"nucleus": "197Au"}, "method": {"name": "r²SCAN+rVV10", "program": "dft", "known_error": "Those of linear gold(I) were 11 to 38% too small, and those of square-planar gold(III) up to 1.9 mm/s off, most of all where the measured one is near zero."}, "notes": ["Spin–orbit coupling is left out, which can move the gradients at and beside Au, Bi and Sb. In our tests it moved some heavy elements' by next to nothing, and Bi's in Bi₂Se₃ by over half.", "The line was fitted to shifts from −1.47 to +2.45 mm/s, so one outside that range may be further off.", "The remaining notes are on the crystal's structure and ground state.", "With spin–orbit coupling a gap in r²SCAN+rVV10 is usually too narrow, so it needn't be nearer the real one than the gap without."], "caution": "The crystal's structure or ground state is in some doubt; see the notes after the results.", "values": {"sites": {"Au": {"isomer_shift_mm_per_s": null, "quadrupole_splitting_mm_per_s": -4.78, "Vzz_1e21_V_per_m2": -45.0, "asymmetry": 0.06, "Vzz_axis": "along its bonds to Bi and Sb"}}}, "structure": {"cell": {"a": 6.516, "b": 10.476, "c": 7.861}, "sites": [["K", "4d", 0, 0.1686, 0], ["K", "4e", 0.5, 0.1719, 0.3448], ["Au", "4c", 0.2547, 0, 0.6789], ["Bi", "2a", 0, 0, 0.4013], ["Sb", "2b", 0.5, 0, 0.9493]], "relaxed_in": "r²SCAN+rVV10", "starting_structure": "a calculated one from the Open Quantum Materials Database"}, "ground_state": {"method": "r²SCAN+rVV10", "program": "dft", "energy_above_hull_meV_per_atom": 1, "magnetic_order": "none"}, "notes_on_the_results": {"notes": ["The parameters are for atoms at rest. Velocities are for the γ ray of 77.3 keV. The splitting has the sign of eQVzz, for the ground level's tabulated quadrupole moment Q of +547 mb (Stone, IAEA, INDC(NDS)-0833, 2021).", "At Au the isomer shift comes out as +3.40 mm/s.", "By Löwdin's projections in the DFT code, Au's d orbitals hold 9.80 electrons, and dxy + dx²−y² − (dxz + dyz)/2 − dz² is +0.14, with z along the axis of Vzz. These counts move charge from anions to cations, so they compare only between sites with like neighbours, and to about 0.03 electron. A positive imbalance makes Vzz more positive, but uneven p orbitals, which aren't counted, often outweigh it.", "The isomer shift is against a source in Pt, from the density at the nucleus by a straight line that is fitted to the measured shifts of 12 sites. It misses those by nearly a fifth of their range, so the shift isn't given as a value.", "The remaining notes are on the crystal's structure and ground state.", "Spin–orbit coupling narrows the gap in r²SCAN+rVV10 little, if at all. In our tests on such compounds of Pb, Bi or Po, that gap was typically 20 to 30% narrower than HSE06's, which may itself be too wide."]}, "run_times": {"this_property": ["r²SCAN+rVV10 single point with electric field gradients (8 atoms, 144 k-points): 24 s on 4 vCPUs (Intel Xeon).", "r²SCAN+rVV10 single point (8 atoms, 144 k-points): 47 s on 4 vCPUs (Intel Xeon).", "Together these used 4.7 vCPU-minutes."]}}